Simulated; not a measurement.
{"formula": "PtTe", "space_group": "R-3m", "property": "sound speeds, the Debye temperature, and rough estimates of the thermal conductivity", "method": {"name": "Christoffel's equation for sound, starting from the crystal as relaxed in vdW-DF3-opt2", "program": "VASP 6.6.1", "run_in": "vdW-DF3-opt2", "by_quantity": ["Debye temperature, longitudinal speed of sound, transverse speed of sound: vdW-DF3-opt2, from the elastic constants"], "in_general": "The elastic constants, from strained cells in the ground state's own method, give the speeds and the Debye temperature. Cahill's model gives the conductivity of a glass, and Slack's formula a rough one for the crystal, with no scattering calculated and the anharmonicity guessed from Poisson's ratio. In our test on 51 measured crystals, with r²SCAN's elastic constants, Slack's was typically off by a factor of 2.6, either way. The ground state's own program gives the stresses. Our own scripts fit the elastic constants to them, and apply the published formulas."}, "values": {"longitudinal_sound_speed_of_a_polycrystal_in_km/s": 3.01, "shear_sound_speed_of_a_polycrystal_in_km/s": 1.55, "Debye_mean_of_the_sound_speeds_in_km/s": 1.69, "highest_sound_speed_in_any_direction_in_km/s": 3.57, "lowest_sound_speed_in_any_direction_in_km/s": 1.21, "acoustic_impedance_of_a_polycrystal_in_MRayl": 34.9, "Debye_temperature_from_the_elastic_constants_in_K": 177, "least_lattice_thermal_conductivity_at_300_K_by_Cahill's_model_in_W/(m_K)": 0.41, "lattice_thermal_conductivity_at_300_K_by_Slack's_formula_in_W/(m_K)": null}, "structure": {"cell": {"a": 3.988, "c": 20.134}, "sites": [["Pt", "6c", 0, 0, 0.1304], ["Te", "6c", 0, 0, 0.4017]], "relaxed_in": "vdW-DF3-opt2", "starting_structure": "a measured one from the Crystallography Open Database"}, "notes_on_the_results": {"notes": ["Sound, from the elastic constants by VASP's vdW-DF3-opt2: in a polycrystal 3.01 km/s lengthwise and 1.55 in shear, from a bulk modulus of 67.9 GPa, a shear modulus of 27.9 GPa and a density of 11.59 g/cm³. Its acoustic impedance is 34.9 MRayl.", "The three waves' speeds in km/s are 3.44, 2.03 and 1.21 along a; 2.45, 1.60 and 1.60 along c. Over all directions they range from 1.21 to 3.57.", "Debye temperature: 177 K, from a mean speed of 1.69 km/s, which is over the single crystal's directions and weights the slowest waves most.", "Cahill's model gives 0.41 W/(m K) at 300 K for the conductivity that its lattice would have as a glass, which is roughly the least that it could have.", "In vdW-DF3-opt2 it is a metal, whose electrons carry and scatter heat, so Slack's estimate is left out."]}, "run_times": {"this_calculation": ["The learned potential PET-OMat, finite-difference Hessian to precondition DFT's relaxation, 4 runs (4 atoms): 16 to 19 s each on 4 vCPUs (AMD EPYC), summing to 70 s.", "VASP, vdW-DF3-opt2 relaxation in a fixed cell for the elastic constants, 4 runs (4 atoms, 19×19×19 k-mesh): from 42 min to 67 min (both of those: 3 steps) on 16 vCPUs, summing to 3.7 h.", "Together these used 59 vCPU-hours."]}}